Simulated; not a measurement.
{"material": "amorphous Si₄₄Se₅₆", "nominal_atomic_percent": {"Se": 56.0, "Si": 44.0}, "how_its_cells_were_made": "A learned potential (a NEP) cooled 6 melts of about 100 atoms (starting temperature 1200 K) at 0.7 K/ps, under 0.3 GPa, and another, PET-MAD, annealed them. VASP, in r²SCAN+rVV10 without spin, then relaxed each glass's atoms and volume at 0 K. The melts were cooled under a load, which was chosen to bring six trial glasses near their measured densities. So fast a quench leaves more disorder than a real glass has, and the composition may really crystallise or unmix.", "cell": "Number 1 of 6. One cell's values scatter about the glass's.", "atoms_in_the_cell": {"Se": 56, "Si": 44}, "structure": {"method": "A learned potential's quench, last relaxed in r²SCAN+rVV10 by our DFT code.", "cubic_cell_side_angstrom": 14.014, "positions_angstrom": {"Se": [[8.09, 3.08, 13.84], [12.32, 12.31, 2.25], [9.9, 13.12, 8.31], [11.18, 9.31, 0.3], [12.73, 9.91, 8.57], [4.07, 13.95, 3.11], [2.81, 3.85, 4.51], [0.7, 10.6, 13.98], [7.66, 6.07, 3.09], [1.92, 8.68, 10.29], [13.75, 3.11, 6.69], [9.03, 9.61, 3.63], [12.15, 12.38, 12.38], [4.56, 8.02, 4.29], [10.34, 6.31, 7.59], [2.68, 12.11, 9.03], [13.9, 0.21, 9.49], [4.78, 10.2, 13.17], [6.78, 4.65, 7.06], [13.96, 4.22, 1.75], [5.65, 0.44, 13.6], [6.53, 4.96, 10.72], [2.25, 10.92, 3.32], [2.67, 7.32, 1.21], [6.62, 0.21, 6.78], [6.51, 12.35, 10.31], [13.31, 6.0, 9.52], [5.71, 8.69, 9.86], [3.11, 5.66, 8.63], [2.74, 1.07, 6.87], [10.81, 1.58, 2.51], [10.95, 1.48, 12.1], [2.77, 0.01, 12.09], [11.21, 4.76, 4.23], [9.88, 2.25, 6.12], [6.96, 6.57, 13.44], [2.07, 9.24, 6.7], [13.2, 7.69, 2.59], [9.76, 10.46, 10.37], [0.23, 12.58, 6.15], [3.67, 5.1, 12.5], [7.33, 8.19, 6.46], [2.92, 2.43, 0.75], [4.6, 2.51, 9.52], [12.5, 10.11, 5.15], [8.27, 1.94, 9.44], [13.75, 6.75, 6.31], [9.34, 13.05, 4.42], [7.19, 2.14, 3.41], [11.04, 5.06, 13.88], [0.13, 6.67, 13.17], [10.01, 4.63, 10.6], [13.81, 0.89, 0.28], [0.64, 0.93, 3.7], [5.7, 11.15, 5.16], [0.69, 3.13, 11.49]], "Si": [[12.48, 7.88, 4.78], [0.9, 2.17, 1.8], [12.52, 11.16, 0.26], [1.35, 13.54, 7.86], [13.31, 4.79, 5.21], [8.46, 9.79, 12.11], [4.43, 11.67, 3.24], [8.05, 6.49, 7.79], [7.18, 1.55, 12.28], [9.08, 0.11, 12.23], [1.4, 7.26, 3.14], [6.76, 7.5, 1.5], [6.73, 12.93, 0.9], [1.48, 6.45, 10.02], [1.43, 2.24, 5.4], [8.5, 7.59, 4.56], [12.79, 7.27, 11.37], [9.23, 1.37, 4.14], [1.56, 1.68, 13.08], [7.71, 9.61, 1.75], [7.37, 7.11, 10.02], [10.65, 6.33, 12.01], [2.47, 8.93, 4.44], [8.58, 7.49, 12.06], [1.33, 12.93, 10.72], [6.92, 13.02, 4.85], [10.33, 13.39, 2.06], [10.53, 6.67, 5.31], [0.07, 10.38, 6.78], [6.35, 0.06, 2.9], [8.68, 0.86, 7.48], [5.64, 10.79, 1.39], [4.21, 4.62, 10.34], [1.45, 5.24, 11.97], [9.18, 10.47, 0.17], [8.99, 12.82, 0.24], [0.07, 11.26, 11.85], [13.76, 9.33, 10.56], [8.84, 12.59, 10.34], [9.93, 3.47, 12.64], [6.62, 3.42, 8.96], [1.0, 4.99, 3.65], [4.6, 8.44, 1.96], [6.32, 10.33, 11.46]]}}, "density": {"method": "The volume that VASP's r²SCAN+rVV10 gave after the learned potential's quench.", "known_error": "It was about 4% under the measured density in 32 chalcogenide glasses and films.", "g_per_cm3": 3.41}, "thermal_conductivity": {"method": "Calculated by the harmonic theory of Allen and Feldman, in r²SCAN+rVV10 without spin, by our plane-wave PAW DFT code. That relaxed the cell's atoms again at its volume, to 0.003 eV/Å, and found its force constants by perturbation theory, at 300 eV and Γ. They were interpolated to 4×4×4 wavevectors, with the long-ranged forces of the Born charges. A mode's diffusivity sums its couplings to the others by the heat flux, and we gave that sum's delta function a Gaussian's standard deviation of 0.57 meV, which is four spacings of the lower half of the modes. The modes have Bose–Einstein statistics, and the structure is frozen at every temperature. Anharmonicity, the long free paths of sound waves, any electrons' heat and a film's interfaces are left out.", "known_error": "It usually reads low, and it failed its check on changes. For about 35 chalcogenide glasses and films at room temperature, it gave a median of about 0.75 of the measured value, and 0.6 to 1.15 for eight in ten. Most bulk selenides read about 0.7, as did Ge₂Sb₂Te₅, the best-measured film, while one laboratory's films and two Te-rich glasses mostly read high. It followed the changes among bulk Ge–Ga–Se glasses, but among like tellurides it did worse than assuming none. Other temperatures are unchecked, and many such glasses soften or crystallise below 600 K.", "at_300_k_w_per_m_k": 0.2, "along_x_y_and_z_at_300_k_w_per_m_k": [0.158, 0.214, 0.229], "by_temperature_w_per_m_k": {"100 K": 0.157, "150 K": 0.176, "200 K": 0.188, "250 K": 0.196, "300 K": 0.2, "400 K": 0.206, "500 K": 0.208, "600 K": 0.21}}, "dielectric_response": {"method": "Perturbation theory in r²SCAN+rVV10 by our DFT code, on one shifted k-point, with the ions' part from the harmonic modes at Γ. One soft mode can dominate that part in a cell.", "known_error": "These weren't checked against measurements, and defect levels in a quenched cell's gap can inflate them. In 99 chalcogenide cells the electronic constant was a median 6% above that of a method in VASP, and the static one 9%. In this cell, the program warned that the k-points may be too few for this response.", "electronic_dielectric_constant": 6.97, "static_dielectric_constant": 10.6, "mean_born_charges_e": {"Se": -1.26, "Si": 1.6}}, "run_times": ["r²SCAN+rVV10 relaxation, perturbation theory with a field and Allen–Feldman sums in our DFT code (100 atoms): 716 s on 16 vCPUs (AMD EPYC)."]}